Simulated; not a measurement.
{"formula": "PdTiTeO6", "space_group": "P-31c", "property": "lattice thermal conductivity", "of": {"temperature_K": 300}, "method": {"name": "the phonons' Boltzmann equation with three-phonon, four-phonon and isotope scattering but none by spins, and wave-like tunnelling between branches, on forces from r²SCAN", "program": "The DFT code, phono3py 4.13 and FourPhonon 1.3, with our own scripts for the force constants", "known_error": "In our test of r²SCAN near 300 K on 44 crystals that are bonded in three dimensions, it lay typically 13% above single crystals' measured values and 50% above polycrystals', and one in ten was off by a factor of 2. None of those was a metal or a magnet, or held hydrogen."}, "notes": ["The crystal is taken as perfectly ordered, and any mixing of its elements on one kind of site, as in a solid solution, would usually lower the conductivity, and greatly if their masses differ widely.", "The conductivity is a mean over directions, for the perfect lattice as it is at 0 K, whether or not that survives to this temperature.", "The force constants were fitted to the forces in 78 randomly displaced supercells, with Born charges found by perturbation theory with PBEsol+U, on the crystal as relaxed in that, with a U of 3.5 eV on Pd.", "The forces are those of the antiferromagnetic state that was calculated, at 0 K. Heat that the spins carry is left out, and so is their scattering of phonons. That scattering would lower the lattice's part, above all where the spins are disordered. In our test at 300 K, MnF₂, MnO and MnTe, and NiO and Fe₂O₃ with a U, came out at 0.7 to 1.4 times their measured conductivities, but Cr₂O₃ at 3.4 times.", "The strongest bonds set the cubic forces' share, which says little of a loosely held atom.", "The carriers' medians are weighted by the heat that each mode carries, and that of the free path needn't be the product of the other two. These medians follow whichever modes still carry the heat, so more scattering can raise them.", "Branches are counted from the lowest at each wavevector.", "The phonons' mesh has 405 wavevectors, and a listed mode's share of the heat is that of all its equivalent wavevectors together. The modes nearest Γ also stand for the longer waves that the mesh misses, so their shares, and those of the lowest frequencies, depend on the mesh.", "Tunnelling between branches is in the conductivity, and is left out of the shares of the heat and of the medians.", "The heat capacity and the diffusivity too are the vibrations' alone.", "Wavevectors q are in the reciprocal axes of the conventional cell.", "The values leave out spin–orbit coupling.", "The remaining notes are on the crystal's structure and ground state.", "A non-collinear magnetic order, of which none was calculated, may be lower.", "r²SCAN can choose the wrong magnetic order, or give one to a crystal that really has none."], "caution": "The crystal's structure or ground state is in some doubt; see the notes after the results.", "structure": {"cell": {"a": 5.151, "c": 9.204}, "sites": [["Pd", "2b", 0, 0, 0], ["Ti", "2c", "1/3", "2/3", 0.25], ["Te", "2d", "2/3", "1/3", 0.25], ["O", "12i", 0.0053, 0.3672, 0.6363]], "relaxed_in": "r²SCAN", "starting_structure": "a calculated one from the Alexandria database"}, "values": {"conductivity_W_per_m_K": 8.9, "conductivity_by_axis_W_per_m_K": {"a": 9.5, "b": 9.5, "c": 7.6}, "isotopically_pure_conductivity_W_per_m_K": 9.0, "conductivity_in_100_nm_grains_W_per_m_K": 5.5, "conductivity_by_axis_within_one_100_nm_grain_W_per_m_K": {"a": 5.9, "b": 5.9, "c": 4.7}, "frequency_below_which_heat_is_carried_in_100_nm_grains_cm-1": {"50%": 83, "90%": 224}, "percent_of_heat_by_the_lowest_three_branches_in_100_nm_grains": 60, "lattice_thermal_diffusivity_mm2_per_s": 3.4, "isochoric_heat_capacity_MJ_per_m3_K": 2.61, "heat_carriers": {"median_free_path_nm": 49, "median_speed_km_per_s": 2.9, "median_lifetime_ps": 16, "percent_of_heat_capacity_that_carries_half_the_heat": 0.97}, "frequency_below_which_heat_is_carried_cm-1": {"50%": 65, "90%": 159}, "percent_of_heat_by_frequency_cm-1": {"0 to 25": 4, "25 to 50": 20, "50 to 75": 37, "75 to 100": 18, "100 to 125": 7, "125 to 150": 3, "150 to 175": 3, "175 to 200": 2, "200 to 225": 1, "225 to 250": 1, "over 250": 5}, "percent_of_heat_by_branch": {"1": 26, "2": 22, "3": 24, "4": 6, "5": 6, "6": 1, "7 to 54": 15}, "modes_that_carry_the_most_heat": [{"branch": 3, "at": "q = (1/9, 0, 0)", "equivalent_wavevectors": 6, "frequency_cm-1": 57, "speed_km_per_s": 6.7, "lifetime_ps": 35, "percent_of_heat": 9.7}, {"branch": 3, "at": "q = (1/9, 0, 1/5)", "equivalent_wavevectors": 12, "frequency_cm-1": 66, "speed_km_per_s": 6.0, "lifetime_ps": 16, "percent_of_heat": 5.8}, {"branch": 1, "at": "q = (1/9, 0, 1/5)", "equivalent_wavevectors": 12, "frequency_cm-1": 35, "speed_km_per_s": 3.2, "lifetime_ps": 54, "percent_of_heat": 5.7}, {"branch": 2, "at": "q = (1/9, 0, 1/5)", "equivalent_wavevectors": 12, "frequency_cm-1": 36, "speed_km_per_s": 3.3, "lifetime_ps": 38, "percent_of_heat": 4.3}, {"branch": 3, "at": "q = (0, 0, 1/5)", "equivalent_wavevectors": 2, "frequency_cm-1": 36, "speed_km_per_s": 4.9, "lifetime_ps": 74, "percent_of_heat": 3.5}, {"branch": 1, "at": "q = (1/9, 0, 0)", "equivalent_wavevectors": 6, "frequency_cm-1": 24, "speed_km_per_s": 2.8, "lifetime_ps": 56, "percent_of_heat": 2.8}, {"branch": 2, "at": "q = (1/9, 0, 0)", "equivalent_wavevectors": 6, "frequency_cm-1": 30, "speed_km_per_s": 3.5, "lifetime_ps": 29, "percent_of_heat": 2.3}, {"branch": 1, "at": "q = (1/9, 0, 2/5)", "equivalent_wavevectors": 12, "frequency_cm-1": 51, "speed_km_per_s": 2.9, "lifetime_ps": 26, "percent_of_heat": 1.9}], "heat_capacity_weighted_anharmonic_linewidth_percent_of_frequency": 1.6, "cubic_forces_at_classical_thermal_displacements_percent_of_harmonic": 14, "four_phonon_percent_of_heat_carrying_phonons_scattering": 4, "tunnelling_percent_of_conductivity": 4}, "ground_state": {"method": "r²SCAN", "program": "dft", "energy_above_hull_meV_per_atom": 58, "magnetic_order": "antiferromagnetic"}, "notes_on_the_results": {"notes": ["The conductivity would be 4% higher without four-phonon scattering, and 1% higher in the relaxation-time approximation.", "Our own correction for the longest sound waves, which phono3py's mesh samples poorly, gives 14% of the conductivity.", "The grains' walls are taken to scatter every phonon. The conductivity in grains includes 0.32 W/(m K) of tunnelling, which was calculated again with the walls' scattering added to the modes' widths. The values by axis within one grain include tunnelling.", "Tunnelling isn't calculated again for the mean values without four-phonon scattering and with one isotope of each element, but is held at 0.31 W/(m K).", "By the fitted force constants, the lowest optical mode at Γ is 91 cm⁻¹, moving the atoms mostly perpendicular to c, with 50% of its kinetic energy on Te, 31% on O and 19% on Ti; and the lowest mode of the waves that double the cell, at A, is 55 cm⁻¹, moving the atoms mostly perpendicular to c, with 36% of its kinetic energy on Te, 26% on O, 24% on Pd and 13% on Ti. A mode can be low because its atoms are heavy, so these shares needn't show which atom is held most loosely.", "A separate calculation of its harmonic spectrum, by frozen waves, found no imaginary mode at its own wavevectors.", "The remaining notes are on the crystal's structure and ground state.", "Without a U, the gap in r²SCAN of a compound with moments on an open d shell can be several times too narrow."]}, "run_times": {"this_property": ["Drawing of randomly displaced supercells: 3 s on 4 vCPUs (AMD EPYC).", "r²SCAN single point, 82 runs (spin-polarised): from 10 s (54 atoms, 2×2×2 k-mesh) to 2.8 min (90 atoms, 18 k-points) on 16 vCPUs, summing to 53 min.", "PBEsol+U single point (18 atoms, 48 k-points, spin-polarised): 10 s on 4 vCPUs (Intel Xeon).", "PBEsol+U single point (18 atoms, 196 k-points, spin-polarised): 22 s on 16 vCPUs (Intel Xeon).", "PBEsol+U relaxation (18 atoms, 48 k-points, spin-polarised, 6 steps): 16 s on 16 vCPUs (Intel Xeon).", "PBEsol+U single point with band energies, 2 runs (18 atoms, 196 k-points, spin-polarised): 16 s (bands at 74 k-points) and 20 s (bands at 53 k-points) on 16 vCPUs (Intel Xeon).", "PBEsol+U DFPT permittivity and Born charges with their ground state (18 atoms, 75 k-points, further k-points of its own for the field's response, spin-polarised): 38 s on 16 vCPUs (Intel Xeon).", "phono3py and FourPhonon, phonon Boltzmann transport with three-phonon scattering and randomly sampled four-phonon processes, after a fit of force constants to given forces (18 atoms, 405 three-phonon q-points): 4.2 min on 16 vCPUs (Intel Xeon).", "Together these used 16 vCPU-hours."]}}